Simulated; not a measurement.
{"formula": "Cu6CoSnS8", "space_group": "F-43m", "property": "plasma frequency and Fermi velocity", "method": {"name": "r²SCAN", "program": "The DFT code and BoltzTraP2 26.3.1", "known_error": "In our tests on 28 metals, its plasma frequencies missed the measured ones by 13% in the median and were mostly too high, most of all in the magnets Fe and FeSn, at 1.7 and 2.6 times the measured."}, "notes": ["BoltzTraP2 interpolated the bands from 73 irreducible k-points. The sums over the Fermi surface are at 300 K, without spin–orbit coupling. The plasma frequency is Drude's, unscreened. All electrons are taken to have one mean free path λ, which isn't calculated. Correlations that make electrons heavier are left out.", "These are the figures of the magnetic order that is given, and can change much with that order.", "The remaining notes are on the crystal's structure and ground state.", "Without a U, r²SCAN can turn an insulating sulfide or selenide with moments into a metal, as r²SCAN did GaV₄S₈ in our tests, though most such metals had no gap in HSE06 either.", "r²SCAN can give a metal moments that are too large, or that the real one lacks, and can choose the wrong order."], "values": {"plasma_frequency_eV": 2.47, "rms_fermi_velocity_1e5_m_per_s": 2.54, "resistivity_times_mean_free_path_1e-16_ohm_m2": 24.2, "spin_polarisation_of_current_percent": 57}, "structure": {"cell": {"a": 10.523}, "sites": [["Cu", "24f", 0.2425, 0, 0], ["Co", "4c", 0.25, 0.25, 0.25], ["Sn", "4d", 0.75, 0.75, 0.75], ["S", "16e", 0.1277, 0.1277, 0.1277], ["S", "16e", 0.6178, 0.6178, 0.6178]], "relaxed_in": "r²SCAN", "starting_structure": "a calculated one, made by putting other elements into a structure from the Materials Project or the Crystallography Open Database and relaxing it with the learned potential PET-OMat"}, "ground_state": {"method": "r²SCAN", "program": "dft", "energy_above_hull_meV_per_atom": 29, "magnetic_order": "ferromagnetic"}, "notes_on_the_results": {"notes": ["The mean plasma frequency is 2.19 eV for the majority spin and 1.14 eV for the minority spin, which add in squares. In these sums the two spins have 0.41 and 0.24 states per eV and atom, with root-mean-square velocities of 2.84 and 1.93 × 10⁵ m/s. With one relaxation time, the current's spin polarisation is 57%, in favour of the majority spin."]}, "run_times": {"this_property": ["r²SCAN single point with band energies, 5 runs (16 atoms, 1,024 k-points, spin-polarised): from 34 s (bands at 20 k-points) to 1.9 min (bands at 320 k-points) on 16 vCPUs (AMD EPYC), summing to 5.5 min.", "BoltzTraP2, band interpolation and Boltzmann transport, 3 runs (16 atoms, 16 bands): from 5 s (20 irreducible k-points) to 5 s (73 irreducible k-points) on 4 vCPUs (Intel Xeon), summing to 15 s.", "Together these used 90 vCPU-minutes."]}}